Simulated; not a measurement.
{"film": "amorphous Ga–Zn oxide (Ga:Zn = 1:2)", "defect": "one added F", "series": "Added F atoms in amorphous Ga–Zn oxide (Ga:Zn = 1:2), from site to site", "method": "Plane-wave PAW DFT in our DFT code, at the one k-point (¼, ¼, ¼) and at the film's own fixed lattice. r²SCAN found the structures, with the middle of a smooth cutoff at 330 eV in the searches and then at 540 eV. HSE06, DD-PBE0 and HISS are single points at those structures, at 510 eV. DD-PBE0 has 1/ε∞ = 0.302 of exact exchange, by the film's calculated ε∞, and HISS is a double range-separated hybrid. An even number of electrons was relaxed without spin, and then tested for a lower magnetic state in r²SCAN, but not in the hybrids. \"HSE06, relaxed\" is no single point, but has each structure converged again in HSE06. At each charge DFT relaxed starting structures about the site. Where a first round of those gave a form of the wanted sort, with an even number of electrons, a learned potential proposed more. The lowest form of that sort was taken, which needn't be the lowest in the cell. Where hops were searched, it then settled, step by step, into any lower minimum that it reaches with its charge kept, either over less than 0.2 eV or, if that minimum is no hop away, by a way no higher than its lowest hop. The film wasn't annealed about it. Only the ion F⁻ was searched, between the film's atoms or in the place of an O that it pushes out. The first starts lay within about 3.5 Å of the chosen O, and were followed wherever they relaxed to. A formation energy has the Fermi level at the same method's conduction edge, counts F from ½F₂ at rest, and has Kumagai and Oba's correction for a charge's images. The edges are from a 2×2×2 mesh through Γ. Electrons that spread over more than a quarter of the atoms are the band's, and give no value. Atoms' charges and spins, lengths and harmonic wavenumbers are r²SCAN's, the last with all but the defect's own atoms held. A free energy adds the ideal gases, those atoms' modes and an O₂'s spin states, less the chosen O's three modes for each O of the film that those atoms include or replace, and no other change in the film's vibrations or edges. To see whether the glass itself had relaxed, each of r²SCAN's forms was undone and relaxed, which can miss a gain. A form one hop away wasn't, and may include one. It's the end of a hop that was recorded, and others may end lower. In, Ga and Zn count as bonded to O, F or N within 2.65, 2.35 and 2.5 Å, and to Cl within 0.35 more. Two anions are bonded within 2.1 Å, or 2.3 with Cl. A metal's count of O leaves out an added O₂. Its bond to O is broken or made if it passes that length by 0.15 Å on both sides. Coordinates are in Å from the middle of the defect's anions, or from the O that has most of a lone hole, as are a form's distances to the chosen site and to other forms. The film's change leaves out any atom that is added or taken out, with its bonds.", "film's_making": "The film is modelled by 7 cubic, periodic and stoichiometric cells of 156 atoms, with no surface and no hydrogen of their own. A learned potential cooled each from a melt, at 30 K/ps from 1,900 to 700 K, at no pressure. Most compositions were cooled more slowly, but those like this one then tend to crystallise. 1 more of this film's cells was dropped for beginning to crystallise. r²SCAN relaxed the cells to zero pressure, though a cube keeps a shear stress of about 1 GPa, and aged them: it put a vacancy (neutral, and +2) or a proton at each O, or a hydride beside each metal atom, relaxed, undid that and relaxed again, and kept any form that was over 0.04 eV lower with no O–O or metal–metal bond. A wider search can still find lower ones. A sputtered or ALD film isn't made so, and its structure may differ.", "known_errors": "At 30 sites of ten such defects in three compositions, r²SCAN's search was repeated with up to twice the starts and other random shakes. Of their 55 forms, 51 kept their energy within 0.05 eV. The other four differed by 0.3 to 0.5 eV (20 to 35% of r²SCAN's mean gap), two each way, so a search can miss a lower form. In cells four times as large, relaxed again in r²SCAN at the lower cutoff and with no new search, 55 formation energies moved by 0.13 eV, and 39 levels by 0.12 (root mean squares; both about 9% of that gap). Those of charged added O, of two holes and of two trapped electrons moved by up to 0.5. At the same structures, 16 r²SCAN levels differed in VASP by 0.04 eV, and 47 formation energies by 0.08 (root mean squares; 3 and 6% of that gap).", "lab_check": "No energy or level of this defect in an amorphous film was compared with a measurement, so those and their trends with composition are unchecked. In crystals, the enthalpies of making ZnF₂ and GaF₃ from their metals' oxides and F₂, with O₂ given off, were compared with measured ones, at 298 K and with r²SCAN's harmonic modes. HSE06's were 2.5% off (0.05 eV for each F; a root mean square), within our bar of 0.2 eV, r²SCAN's and DD-PBE0's 3%, and HISS's 6%. HSE06's gap of amorphous InGaZnO₄ is 21% under measured ones, and DD-PBE0's and HISS's are 8 to 9% over.", "cell": {"atoms": "Ga24 Zn48 O84", "side_Å": 12.67, "film's_density_g/cm³": 5.14}, "site": "cell 5, site 116, an O that was chosen at random, apart from its cell's others", "cell's_gap_eV": {"r²SCAN": 1.56, "HSE06": 2.77, "DD-PBE0": 3.98, "HISS": 3.66, "HSE06, relaxed": 2.79}, "calculated_static_permittivity_in_the_correction": 10.6, "charges": [{"charge": "−1", "starting_structures": "45", "it_is": "a fluoride ion", "its_anions": [{"atom": "F", "its_metals_(and_how_many_O_each_has)": "Zn at 1.91 Å (3 O), Zn at 2.11 Å (4 O), Zn at 2.32 Å (3 O)", "Bader_charge_e": -0.8}], "from_the_chosen_site_Å": 7.37, "film's_change": {"furthest_move": "O by 0.69 Å", "move_over_0.5_Å": "2 O and 1 Zn", "bonds_broken": "1 Zn–O", "bonds_made": "2 Zn–O"}, "atoms_within_3.5_Å_xyz": "F 0.00 0.00 0.00; Zn 1.48 0.80 -0.92; Zn -1.68 -1.27 -0.14; Zn 0.76 0.75 2.06; O 2.22 1.28 0.98; O -2.19 -0.45 1.59; O -2.60 0.19 -1.35; O -0.52 2.36 -1.98; O 0.53 -0.89 2.95; Ga -2.14 1.94 -1.23; O -1.13 -2.68 -1.41; O 1.97 0.04 -2.62; Ga -1.19 -1.52 2.69; Zn -2.31 1.37 1.99; O -0.52 2.09 2.57; O -1.18 -2.92 1.51", "its_own_atoms'_wavenumbers_cm⁻¹": [444, 208, 110], "formation_energy_eV": {"r²SCAN": -3.81, "HSE06": -3.89, "DD-PBE0": -4.47, "HISS": -4.5, "HSE06, relaxed": -3.91}, "of_which_the_images'_correction_in_r²SCAN_eV": 0.11, "to_add_for_a_free_energy_eV": {"against": "1 bar of F₂", "100 °C": 0.3}}], "note_on_the_runs": "A run of rough relaxations has up to four, with the time of all and the steps of the longest.", "run_times": ["rough r²SCAN relaxations of a search, in our DFT code, 14 runs (156 to 157 atoms): 55 to 2,828 s each on 4 vCPUs (AMD EPYC, Intel Xeon).", "relaxations with a learned potential, and not DFT (157 atoms): 4 s on one shared H100.", "r²SCAN relaxation and single point, in our DFT code, 2 runs (156 to 157 atoms): 117 to 158 s each on 8 vCPUs (AMD EPYC).", "single points in HSE06, DD-PBE0, HISS, with the search for lower states, in our DFT code, 2 runs (156 to 157 atoms): 39 to 43 s each on one H100.", "HSE06 relaxation and single point, in our DFT code, 2 runs (156 to 157 atoms): 24 to 27 s each on one H100.", "r²SCAN force constants by finite differences, in our DFT code, 2 runs (156 to 157 atoms): 254 to 694 s each on 8 vCPUs (Intel Xeon).", "the molecule F₂ in each method, with its modes, in our DFT code (2 atoms): 195 s on 8 vCPUs (AMD EPYC).", "single points in r²SCAN, HSE06, DD-PBE0, HISS, with the search for lower states, in our DFT code (156 atoms): 116 s on one H100.", "single points in HSE06, with the search for lower states, in our DFT code (156 atoms): 42 s on one H100."]}